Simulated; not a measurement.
{"formula": "BaSrZnP2", "space_group": "Cmc2_1", "property": "Pockels effect", "method": {"name": "r²SCAN perturbation theory for χ⁽²⁾, the Raman tensors and the Born charges, and r²SCAN+rVV10 finite displacements for the vibrations at Γ, in a clamped cell at 0 K and at low optical frequency", "program": "The DFT code, with our own scripts for combining those by Veithen, Gonze and Ghosez's formula", "known_error": "In our tests on three crystals whose gaps in r²SCAN are under 1.5 eV, CdSe's r was 0.9 times the measured one, GaAs's 1.4 times, and CuCl's had the wrong sign."}, "notes": ["r is in Voigt's notation, with x, y and z along a, b and c. Symmetry gives the entries that aren't listed, and all change sign in the inverted crystal.", "Each largest value is over all polarisations of the light and directions of the field. The field's sense, which isn't given, is the one that makes r positive, and its parts' signs follow that.", "A field E changes the refractive index n by −n³rE/2."], "caution": "The crystal's structure or ground state is in some doubt; see the notes after the results.", "structure": {"cell": {"a": 4.283, "b": 16.691, "c": 7.419}, "sites": [["Ba", "4a", 0, 0.2057, 0], ["Sr", "4a", 0, 0.0317, 0.3166], ["Zn", "4a", 0, 0.4109, 0.167], ["P", "4a", 0, 0.1582, 0.594], ["P", "4a", 0, 0.4436, 0.5218]], "relaxed_in": "r²SCAN+rVV10", "starting_structure": "a calculated one, made by putting other elements into a structure from the Materials Project or the Crystallography Open Database and relaxing it with the learned potential PET-OMat"}, "values": {"largest_r_pm_per_V": 2.0, "largest_n3r_pm_per_V": 52.4, "largest_n3r_over_the_permittivity_along_the_field_pm_per_V": 2.82, "of_the_largest_r": {"light_polarised": "along c", "field": "along c", "electrons_part_pm_per_V": 0.36, "ions_part_pm_per_V": 1.64, "clamped_permittivity_along_the_field": 18.6, "vibrations_that_give_most": [{"frequency_cm-1": 201, "part_pm_per_V": 2.46, "kinetic_energy": "77% on P and 18% on Sr"}, {"frequency_cm-1": 93, "part_pm_per_V": -1.12, "kinetic_energy": "45% on Sr, 42% on Ba and 12% on P"}]}, "r_pm_per_V": {"r33": 2.0, "r23": -0.81, "r13": -0.69, "r51": -0.54, "r42": -0.12}, "electrons_parts_pm_per_V": {"r33": 0.36, "r23": 0.54, "r13": -0.11, "r51": -0.11, "r42": 0.53}, "ions_parts_pm_per_V": {"r33": 1.64, "r23": -1.35, "r13": -0.57, "r51": -0.43, "r42": -0.65}, "refractive_indices_for_light_polarised": {"along a": 2.96, "along b": 2.923, "along c": 2.968}}, "ground_state": {"method": "r²SCAN+rVV10", "program": "dft", "energy_above_hull_meV_per_atom": 0, "magnetic_order": "none"}, "notes_on_the_results": {"notes": ["The electrons' response keeps r²SCAN's own gap, which is about 0.9 eV on its k-mesh, though a mesh can miss the band edges. The cell is clamped, as above its acoustic resonances, so the part that a piezoelectric strain adds is left out.", "The product n³r is largest for about the same light and field as r.", "The ratio of n³r to the clamped permittivity along the field is largest for about the same light and field as r.", "The remaining notes are on the crystal's structure and ground state.", "At its size, the gap in r²SCAN+rVV10 is typically 20 to 40% too narrow, by our tests, and can be under half the real one."]}, "run_times": {"this_property": ["r²SCAN DFPT Raman tensors and χ⁽²⁾ with their ground state (10 atoms, 108 k-points, 847-point k-mesh for the density and further k-points of its own for the field's response): 8.8 min on 16 vCPUs (AMD EPYC).", "r²SCAN+rVV10 finite-difference Γ-point phonons with their ground state (10 atoms, 120 k-points): 4.1 min on 4 vCPUs (AMD EPYC 9R45).", "r²SCAN DFPT permittivity and Born charges with their ground state (10 atoms, 120 k-points, further k-points of its own for the field's response): 8.5 min on 4 vCPUs (AMD EPYC 7R13).", "Together these used 3.2 vCPU-hours."]}}